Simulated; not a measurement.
{"formula": "TiRh3", "space_group": "Pm-3m", "property": "sound speeds, the Debye temperature, and rough estimates of the thermal conductivity", "method": {"name": "Christoffel's equation for sound, starting from the crystal as relaxed in optB88-vdW", "program": "VASP 6.6.1", "run_in": "optB88-vdW", "by_quantity": ["Debye temperature, longitudinal speed of sound, transverse speed of sound: optB88-vdW, from the elastic constants"], "in_general": "The elastic constants, from strained cells in the ground state's own method, give the speeds and the Debye temperature. Cahill's model gives the conductivity of a glass, and Slack's formula a rough one for the crystal, with no scattering calculated and the anharmonicity guessed from Poisson's ratio. In our test on 51 measured crystals, with r²SCAN's elastic constants, Slack's was typically off by a factor of 2.6, either way. The ground state's own program gives the stresses. Our own scripts fit the elastic constants to them, and apply the published formulas."}, "values": {"longitudinal_sound_speed_of_a_polycrystal_in_km/s": 6.24, "shear_sound_speed_of_a_polycrystal_in_km/s": 3.51, "Debye_mean_of_the_sound_speeds_in_km/s": 3.88, "highest_sound_speed_in_any_direction_in_km/s": 6.61, "lowest_sound_speed_in_any_direction_in_km/s": 2.91, "acoustic_impedance_of_a_polycrystal_in_MRayl": 65.0, "Debye_temperature_from_the_elastic_constants_in_K": 476, "least_lattice_thermal_conductivity_at_300_K_by_Cahill's_model_in_W/(m_K)": 1.07, "lattice_thermal_conductivity_at_300_K_by_Slack's_formula_in_W/(m_K)": null}, "structure": {"cell": {"a": 3.846}, "sites": [["Ti", "1a", 0, 0, 0], ["Rh", "3c", 0, 0.5, 0.5]], "relaxed_in": "optB88-vdW", "starting_structure": "a measured one from the Crystallography Open Database"}, "notes_on_the_results": {"notes": ["Sound, from the elastic constants by VASP's optB88-vdW: in a polycrystal 6.24 km/s lengthwise and 3.51 in shear, from a bulk modulus of 234 GPa, a shear modulus of 128 GPa and a density of 10.41 g/cm³. Its acoustic impedance is 65.0 MRayl.", "The three waves' speeds in km/s are 5.81, 3.98 and 3.98 along a. Over all directions they range from 2.91 to 6.61.", "Debye temperature: 476 K, from a mean speed of 3.88 km/s, which is over the single crystal's directions and weights the slowest waves most.", "Cahill's model gives 1.07 W/(m K) at 300 K for the conductivity that its lattice would have as a glass, which is roughly the least that it could have.", "In optB88-vdW it is a metal, whose electrons carry and scatter heat, so Slack's estimate is left out."]}, "run_times": {"this_calculation": ["The learned potential PET-OMat, finite-difference Hessian to precondition DFT's relaxation, 2 runs (4 atoms): 1 s each on 4 vCPUs (Intel Xeon).", "VASP, optB88-vdW relaxation in a fixed cell for the elastic constants, 2 runs (4 atoms, 19×19×19 k-mesh, 1 step): 6.8 to 8.5 min each on 16 vCPUs.", "Together these used 4.1 vCPU-hours."]}}